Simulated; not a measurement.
{"fragment": "SiH3SiH2SiH2", "formula": "Si3H7", "covered_by": "N(CH3)2*, 5 in the cell, or 4.0 a nm²", "face": "tetragonal MoSi₂(112)", "about": "Part of a network of reactions for the thermal atomic layer deposition of MoSi2 on itself. The slab was cut from the crystal at rev-vdW-DF2's lattice (a = 3.215, c = 7.867 Å), and is 8.3 Å thick, with its lowest 57% of atoms held and Si outermost. In rev-vdW-DF2 it had the lowest surface energy of 19 endings of 9 low-index faces that aren't polar, each in its smallest cell, at chemical potentials midway between those of the film's equilibria with its two neighbouring solids. In rev-vdW-DF2's tests of this slab with Cl, CO and an adatom, a finer k-mesh than the energies' moved an energy of adsorption by up to 0.02 eV (1.8%), a wider cell (where the site was the same) by 0.03 eV (2.3%), and more held layers by 0.09 eV (7.4%), where the percentages are of those energies' mean size. Its outer atoms shift off their symmetric places, in patterns that lie within 0.02 eV a cell of one another. The film is taken to be this form of the crystal, though it may grow in another, or be amorphous.", "method": "Plane-wave PAW DFT in our DFT code. rev-vdW-DF2 made the structures and vibrations, from starts that learned potentials proposed, and r²SCAN+rVV10, optB88-vdW and RPBE are single points on those structures. optB88-vdW is close kin to rev-vdW-DF2, so their agreement shows little. RPBE has no dispersion, so it binds large fragments too weakly, to the slab and to each other. A star marks what is adsorbed. Energies are electronic, with no zero-point energy unless they say so. PET-MAD ran with D3 dispersion. The slab is Mo24Si60, with its lowest 48 atoms held, in a cell of 1.24 nm² by 30 Å, with a dipole correction. Its k-mesh is 2×2 shifted for structures and 3×3 for energies, which are extrapolated from a Gaussian smearing of 0.2 eV. Each energy had a search for lower electronic states. rev-vdW-DF2's also tested for a magnet, and the other methods have spin only where it found one. In a bond or a structure the slab's atoms are marked (s) and the layer's (l), and z is from the slab's highest atom under the layer alone. Atoms count as bonded within 1.22 times the sum of their covalent radii plus 0.1 Å, and hollows of different stacking aren't told apart. Wavenumbers are with the slab held still, so by the reduced mass the stretch of a bond to one of its atoms is too low, by up to about half where that atom is much the lighter. The layer is held still too, so the stretch of a heavy atom's bond to one of its light atoms can be several times too low. The layer's copies are spectators, and whatever the equation names is added to them. Every structure has that same count, which stay whole on the slab but are arranged anew, and its energy is taken against the layer alone, as its own search arranged it, which needn't be the lowest way. What is added can squeeze the spectators into the rest of a small cell, which can cost more than on a wide face at this coverage. Only a metal atom that is added, bare or in a complex, may bond to spectators, and not if one of its ligands is their like. Any other bond to one counts as another species, and so as another step. Whether such a layer would form, or last at a process's temperature, isn't tested here.", "the_layer_alone_in_rev-vdW-DF2": {"copies_by_their_bonds": {"N to 1 Si": 5}}, "known_errors": ["Against 9 binding energies of H, O and small molecules on Ru, Rh and Ir, derived from measurements, the mean absolute error was 0.33 eV (29% of the mean size) in rev-vdW-DF2, 0.49 (43%) in r²SCAN+rVV10, 0.33 (29%) in optB88-vdW and 0.29 (25%) in RPBE. In rev-vdW-DF2, all of them were too strong. RPBE's error is mostly that of NH₃ and two alkanes, which it binds too weakly or not at all. In rev-vdW-DF2, 7 differences between them of over 0.2 eV (0.61 on average) were 25% off, and 100% had the right sign. So rev-vdW-DF2 missed our pass mark (0.2 eV and 25%, with differences under 50% off and 85% right in sign). Trends between faces are barely tested. No measured case had a halogen, a precursor or a large ligand, or was on Mo or a compound.", "That check is of clean faces. Among spectators only two values were checked, water's binding among O on Ru and CO's barrier to burning among O on Rh (with 0.44 of a layer, against the measured 0.5), and the mean absolute error was 0.18 eV (20% of the mean size) in rev-vdW-DF2, 0.33 (37%) in r²SCAN+rVV10, 0.18 (21%) in optB88-vdW and 0.27 (30%) in RPBE. These are too few for a pass.", "A lower arrangement may exist. A fragment that is no step's reactant has seldom had such a start.", "Of 161 random states and tops on covered faces, a search twice as long from another seed found one lower by over 0.1 eV for 29 (18%), by 1.12 eV at most, and only a higher one for 25. It found one for 1 of the 2 that had none.", "In 14 random cases with no spin in the narrower cells, VASP's r²SCAN+rVV10 gave the saddles' heights over their two ends within 0.008 eV of this program's on average (1.0% of their mean size), and 0.04 eV at worst."], "search": "The learned potential PET-MAD relaxed 68 starts, and then 32 changes to the lowest. Some were set aside, as it bonded to a spectator (2 starts); a spectator rose out of contact with the slab (1 start); one of the slab's atoms left its site (1 start); it broke up (1 start). Another learned potential relaxed the lowest again. DFT relaxed 5 of the proposed structures.", "reaction": "3 SiH4(g) → SiH3SiH2SiH2* + 2.5 H2(g)", "its_energy_eV": {"covered": {"rev-vdW-DF2": -0.38, "r²SCAN+rVV10": -0.41, "optB88-vdW": -0.48, "RPBE": 0.87, "range": "1.35 eV, 252% of their mean size (0.10 eV without RPBE)", "signs": "differ, but only by RPBE's"}, "clean": {"rev-vdW-DF2": -1.02, "r²SCAN+rVV10": -1.05, "optB88-vdW": -1.06, "RPBE": -0.19}}, "rise_from_the_clean_face_eV": {"rev-vdW-DF2": 0.64, "r²SCAN+rVV10": 0.64, "optB88-vdW": 0.58, "RPBE": 1.06, "range": "0.48 eV, 66% of their mean size (0.06 eV without RPBE)", "signs": "agree"}, "in_rev-vdW-DF2": {"bonded": "Si to 1 Si", "bonded_on_the_clean_face": "Si to 1 Si", "bonds_to_the_slab_Å": {"Si1–Si(s)": [2.38]}, "own_bonds_Å": {"Si1–H2": 1.5, "Si1–H3": 1.5, "Si1–Si4": 2.36, "Si4–H5": 1.5, "Si4–H6": 1.5, "Si4–Si7": 2.35, "Si7–H8": 1.5, "Si7–H9": 1.5, "Si7–H10": 1.5}, "bader_charge_e": -0.11, "bader_charges_e": {"Si1": 1.27, "Si4": 1.24, "Si7": 1.89}, "work_function_eV": {"the_layer_alone": 3.76, "with_it": 4.08}, "wavenumbers_cm-1": "30 43 80 93 102 120 170 257 347 396 419 431 479 496 618 632 693 722 851 901 907 917 921 2115 2122 2128 2132 2133 2143 2145", "to_the_nearest_spectators_Å": ["H2–H(l) 2.20", "H3–H(l) 2.33", "Si1–H(l) 2.81"], "structure_Å": "Si1 0.00 0.00 2.20; H2 -1.46 -0.30 2.36; H3 0.09 1.50 2.28; Si4 0.87 -0.74 4.26; H5 0.61 -2.20 4.49; H6 2.34 -0.52 4.44; Si7 -0.30 0.52 5.86; H8 0.02 0.16 7.27; H9 -1.78 0.34 5.65; H10 0.00 1.97 5.66; Si(s) 0.67 -0.55 -0.03; H(l) -3.55 -0.04 1.73; H(l) -1.31 3.05 3.32; H(l) 2.12 1.83 1.99"}, "run_times": ["a search for a fragment's layers with the learned potential PET-MAD (165 atoms): 3,953 s on 16 vCPUs (AMD EPYC).", "anneals by molecular dynamics, and relaxations with a learned potential, and not DFT (129 atoms): 100 s on one shared H100.", "relaxations with a learned potential, and not DFT, 2 runs (129 to 139 atoms): 2 to 3 s each on one shared H100.", "rev-vdW-DF2 relaxation of a slab in our DFT code, 10 runs (129 to 139 atoms): 160 to 1,041 s each on 16 vCPUs (AMD EPYC, Intel Xeon).", "rev-vdW-DF2 single point on a slab in our DFT code, with a search for lower electronic states, 4 runs (129 to 139 atoms): 21 to 335 s each on 16 vCPUs (AMD EPYC).", "a search for a fragment's poses with the learned potential PET-MAD (94 atoms): 526 s on 16 vCPUs (AMD EPYC).", "a search for a fragment's poses among spectators with the learned potential PET-MAD (139 atoms): 1,130 s on 16 vCPUs (Intel Xeon).", "r²SCAN+rVV10 single point on a slab in our DFT code, with a search for lower electronic states, 2 runs (129 to 139 atoms): 206 to 239 s each on 16 vCPUs (AMD EPYC, Intel Xeon).", "optB88-vdW single point on a slab in our DFT code, with a search for lower electronic states, 2 runs (129 to 139 atoms): 72 to 197 s each on 16 vCPUs (AMD EPYC, Intel Xeon).", "RPBE single point on a slab in our DFT code, with a search for lower electronic states, 2 runs (129 to 139 atoms): 71 to 108 s each on 16 vCPUs (Intel Xeon).", "rev-vdW-DF2 force constants of an adsorbate by finite differences in our DFT code, 2 runs (139 atoms): 432 to 548 s each on 16 vCPUs (AMD EPYC)."]}